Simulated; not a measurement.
{"formula": "SrCaSe2", "space_group": "P4/nmm", "property": "point defect", "of": {"defect": "Li on Ca's site"}, "method": {"name": "HSE06 supercell at one k-point, with the atoms held where r²SCAN+rVV10 left them after a search in PBEsol, and corrected for its size", "program": "VASP 6.6.1, with our DFT code for the band gap and the permittivities, and pydefect 0.10.1 for the correction", "known_error": "Only two deep acceptors' levels were checked, which were 0.06 and 0.13 eV deeper than measured; it binds localised holes less deeply than our study in r²SCAN, by up to 2 eV in the widest gaps."}, "notes": ["Charges from +3 to −1 were calculated, in a supercell of 48 atoms whose images lie 9.6 Å apart. There, at one mean-value k-point, away from Γ, VASP relaxed 18 defect structures with PBEsol, and then, with r²SCAN+rVV10, the best at each charge that the defect held. A relaxation stops, often at its first step in the second functional, once it is predicted to gain under 4 meV more in the first or 8 meV in the second, and that gain is counted. One that runs out of steps may have up to 50 meV left. The size correction (after Kumagai and Oba) uses a static permittivity of 10.7 to 11.3 by axis.", "This Li has no valence electron left to give once the defect's charge is −1, so at +1 the further holes are on the host's atoms. Only the nearest neighbours are listed, so longer bonds may be left out.", "The remaining notes are on the crystal's structure and ground state.", "The gap in r²SCAN+rVV10 is typically 20 to 30% too narrow, by our tests."], "caution": "Some of these results are doubtful; see the notes after them.", "structure": {"origin_choice": 2, "cell": {"a": 4.31, "c": 12.135}, "sites": [["Sr", "2c", 0.25, 0.25, 0.1284], ["Ca", "2c", 0.25, 0.25, 0.6216], ["Se", "2c", 0.25, 0.25, 0.3809], ["Se", "2c", 0.25, 0.25, 0.8688]], "relaxed_in": "r²SCAN+rVV10", "starting_structure": "a calculated one from the Open Quantum Materials Database"}, "values": {"host_band_gap_eV": 2.99, "stable_charges": null, "transition_levels": [{"charges": "+1/-1", "above_valence_band_eV": null, "below_conduction_band_eV": null}]}, "ground_state": {"method": "r²SCAN+rVV10", "program": "our DFT code", "energy_above_hull_meV_per_atom": 20, "magnetic_order": "none"}, "notes_on_the_results": {"notes": ["VASP then ran HSE06 on five of the defect's structures and on the perfect cell, with the atoms held. Those are the states that were stable in r²SCAN or might become so, and the hybrid hasn't tested any other charge. The valence-band top is the perfect cell's highest level, moved by r²SCAN's step from its k-point to the true top, and the gap of 3.0 eV is HSE06's by our DFT code.", "As the Fermi level rises through the gap, the defect's charge seems to go from +1 to −1. (+1/−1) isn't settled: at a charge of 0, the study in r²SCAN, with self-interaction taken out, traps its hole, and the hybrid binds it less than that study does, and by under 0.6 eV if at all, on a structure from that study. Whatever that state's energy, the charges +1 and −1 cross 0.29 eV above the valence-band top and 2.70 eV below the conduction-band bottom, so the acceptor level is at least that deep. The charge of +1 may not be stable at all, since the state at a charge of 0 may lie lower.", "Counting from the valence-band top, the study from r²SCAN+rVV10's energies, in the same gap, has (0/−1) at 0.49 eV. That study's energy at a charge of 0 isn't plain r²SCAN's, whose self-interaction tends to spread a carrier. The trapped hole's energy is taken from its orbital, as calculated in the same structure without that carrier.", "At a charge of −1, it has 6 Se at 2.77 to 3.26 Å, where Ca had 6 Se at 2.92 to 3.05 Å. At a charge of +1, it has 5 Se at 2.69 to 3.04 Å, where Ca had 6 Se at 2.92 to 3.05 Å (of which 1 Se is now 3.35 Å away), and lies 0.6 Å off the site, and 2 Se atoms have moved 0.9 Å towards the defect's site, and two Se have formed a bond of 2.44 Å.", "With self-interaction taken out, the study in r²SCAN traps a hole 0.49 eV from the valence-band top, at a charge of 0. Methods can differ by half an eV or more on such a carrier, even on one structure.", "These further numbers aren't settled. A state at a charge of 0 isn't counted, since a carrier is bound less than in r²SCAN with its self-interaction taken out. If it is counted, then by HSE06's own states, at +2, +1, 0 and −1, the metastable (0/−1) lies 0.13 eV above the valence-band top.", "No starting structure put a second hole into the first one's distortion, so a state with two may lie lower than any here, which would deepen its level or add one.", "HSE06 often makes so wide a gap too narrow, by a few tenths of an eV or, in the widest, by over 2 eV, so levels may lie further from one edge or both than is given, and one just inside the true gap may be missed.", "The remaining notes are on the crystal's structure and ground state.", "Another structure of this formula, one from Alexandria in space group R-3m, lies 10 meV per atom below the crystal."]}, "run_times": {"this_property": ["Our DFT code, r²SCAN single point, 2 runs (8 atoms): 6 s (50 k-points) and 8 s (243 k-points) on 4 vCPUs (AMD EPYC).", "Our DFT code, r²SCAN single point with band energies, 4 runs (8 atoms): from 6 s (50 k-points, bands at 5 k-points) to 13 s (50 k-points, bands at 40 k-points) on 4 vCPUs (AMD EPYC), summing to 35 s.", "Our DFT code, HSE06 single point with band energies (8 atoms, 50 k-points, bands at 2 k-points): 43 s on 16 vCPUs (AMD EPYC).", "Our DFT code, r²SCAN DFPT Γ-point phonons, permittivity and Born charges with their ground state (8 atoms, 100 k-points, further k-points of its own for the field's response): 31 s on 16 vCPUs (AMD EPYC).", "pydefect, finite-size charge corrections, 34 runs: 2 to 6 s each on 4 vCPUs, summing to 98 s.", "Its runs, timed or not, include those on the perfect crystal, and the semilocal search for the defect's structures."]}}